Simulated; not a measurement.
{"material": "Rh(111) on Si₃N₄(0001) (α-silicon nitride structure)", "family": "metal films on covalent crystals", "design": {"metal": "Rh(111)", "substrate": "alpha-Si3N4(0001)"}, "interface": "Rh(111) on Si₃N₄(0001) (α-silicon nitride structure)", "metal_structure": "fcc", "model": "A clean film on a clean face, at 0 K. It is strained to a common cell with at least six of its atoms to a layer, and never to a smaller one or a multiple of that, even where the two lattices match, so it usually meets the face at many different sites. The work of adhesion is the work to part them, or twice the metal's surface energy if that is less. The contact angle follows from it by the Young–Dupré equation.", "method": "r²SCAN+rVV10 with PAW at 450 eV, in the DFT code. The learned potential PET-MAD searched for the face's reconstruction and the film's placing, and DFT relaxed the lowest that it found, with the ceramic's lower half held and the film's outer layers rigid. There is no dipole correction. Each material's crystal and surface energy, and an insulator's band edges, were calculated once beforehand, and aren't among this design's timed runs.", "check_against_measurements": {"summary": "This method failed its check. The work of adhesion was compared with published wetting, mostly read at second hand. Nearly all is of liquid drops, whose works were divided by 0.78, the median ratio of the liquids' measured tensions to the calculated surface energies. On 27 pairs, changes were 0.65 J/m² off, where 0.45 was allowed and predicting none gives 0.61, and the values were 0.7 J/m² too high on average, perhaps because the measured faces were oxidised. Changes of metal on one crystal were 0.44 off, against 0.70, and changes of crystal 0.92, against 0.36. The angle was not scored, and the height and the barrier are unchecked. Only six of the listed crystals were compared, and no film of Sb, Bi or a compound.", "properties": {}}, "known_limit": "The work to part is the strained film's, while the metal's surface energy is the unstrained one. The contact angle, the cap on the work of adhesion and any interface energy therefore mix the two, and may be biased where the strain changes the film's area by over 5%, as it does in this cell. The size of that bias wasn't calculated.", "work_of_adhesion_J_per_m2": 2.13, "work_to_part_J_per_m2": 2.13, "work_to_part_before_sides_relax_J_per_m2": 3.61, "work_to_part_by_PET_MAD_J_per_m2": 1.61, "contact_angle_degrees": 102, "metal_surface_energy_J_per_m2": 2.67, "ceramic_surface_energy_mean_of_both_faces_J_per_m2": 2.71, "first_layer_above_highest_ceramic_atom_angstrom": 1.76, "first_layer_to_nearest_ceramic_atom": {"Rh–N": {"least_angstrom": 2.08, "mean_angstrom": 2.41}, "Rh–Si": {"least_angstrom": 2.28, "mean_angstrom": 2.82}}, "in_the_top_angstrom_of_a_cell_of_the_bare_face": "4 N and 3 Si", "area_angstrom2": 51.9, "film_principal_strains": [-0.0366, -0.0366], "angle_as_laid_between_film_shortest_in_plane_bond_and_face_shortest_repeat_degrees": 0.0, "k_mesh": [4, 4, 1], "electron_barrier_with_HSE06_edges_eV": 4.01, "ceramic_HSE06_gap_on_its_mesh_eV": 6.14, "barrier_range_over_the_middle_atoms_eV": 0.38, "barrier_definition": "The bulk's HSE06 conduction edge, lined up on the electrostatic potential at the slab's middle atoms, less the slab's r²SCAN+rVV10 Fermi level. The range is the span of those atoms' line-ups. That span is between single sites of a thin, relaxed slab, and isn't the mean's error. In 173 test designs the innermost atoms alone moved the mean by at most about 0.25 eV.", "bulk_HSE06_and_r2SCAN_edges_seconds_on_16_CPUs": 224, "crystals": ["Si₃N₄ is indexed in P31c, with a = 7.742 Å, c = 5.614 Å, as DFT relaxed it. It started from the Materials Project's entry mp-2245, which PET-MAD relaxed first."], "structure_relaxed_by_PET_MAD": {"cell_angstrom": [[-3.871, 6.705, 0.0], [-7.742, 0.0, 0.0], [0.0, 0.0, 29.771]], "elements": ["N", "N", "N", "Si", "Si", "Si", "N", "N", "Si", "Si", "Si", "N", "N", "N", "N", "N", "N", "Si", "Si", "Si", "N", "N", "Si", "Si", "Si", "N", "N", "N", "N", "N", "N", "Si", "Si", "Si", "N", "N", "Si", "Si", "Si", "N", "N", "N", "N", "N", "N", "Si", "Si", "Si", "N", "N", "Si", "Si", "Si", "N", "N", "N", "Rh", "Rh", "Rh", "Rh", "Rh", "Rh", "Rh", "Rh", "Rh", "Rh", "Rh", "Rh", "Rh", "Rh", "Rh", "Rh", "Rh", "Rh", "Rh", "Rh", "Rh", "Rh", "Rh", "Rh", "Rh", "Rh", "Rh", "Rh", "Rh", "Rh", "Rh", "Rh", "Rh", "Rh", "Rh", "Rh"], "positions_angstrom": [[-5.569, 2.568, 6.002], [-2.764, 0.285, 5.84], [-2.72, 3.748, 5.825], [-1.308, 0.948, 6.092], [-4.232, 3.606, 6.315], [-6.131, 0.968, 6.135], [-7.563, 0.58, 5.5], [-7.802, 4.51, 6.773], [-9.345, 3.77, 7.065], [-7.491, 6.225, 7.026], [-6.5, 3.534, 7.199], [-5.12, 4.563, 7.389], [-8.894, 2.123, 7.353], [-5.298, 0.027, 7.271], [-6.613, 2.628, 8.675], [-9.908, 4.387, 8.635], [-6.737, 6.373, 8.647], [-8.056, 1.694, 8.775], [-9.969, 6.11, 8.722], [-5.188, 5.599, 8.76], [-11.6, 6.704, 8.706], [-3.873, 2.236, 9.574], [-3.649, 0.549, 9.915], [-2.522, 3.27, 9.915], [-5.442, 2.886, 9.915], [-1.242, 2.114, 10.137], [-5.29, 0.019, 10.137], [-5.081, 4.572, 10.137], [-6.058, 2.318, 11.455], [-2.84, 0.304, 11.454], [-2.713, 4.09, 11.442], [-1.32, 1.125, 11.567], [-4.188, 4.997, 11.566], [-6.115, 0.586, 11.542], [-0.003, -0.001, 11.551], [-7.733, 4.468, 12.432], [-9.315, 3.836, 12.723], [-7.496, 6.153, 12.745], [-6.401, 3.42, 12.759], [-5.092, 4.549, 12.972], [-9.003, 2.145, 12.954], [-9.126, 6.717, 12.901], [-6.699, 2.594, 14.3], [-9.922, 4.508, 14.217], [-6.648, 6.323, 14.294], [-8.17, 1.675, 14.398], [-9.972, 6.222, 14.317], [-5.114, 5.547, 14.397], [-3.87, 6.724, 14.317], [-3.865, 2.258, 14.637], [-3.153, 0.869, 15.436], [-3.17, 3.667, 15.332], [-5.435, 2.087, 15.355], [-1.515, 1.686, 15.772], [-5.305, 0.353, 15.572], [-4.566, 4.642, 15.796], [-12.553, 7.544, 17.576], [-9.977, 7.518, 17.462], [-15.14, 7.563, 17.729], [-11.289, 5.334, 17.559], [-8.704, 5.3, 17.703], [-13.905, 5.352, 17.729], [-13.813, 9.77, 17.275], [-11.268, 9.798, 17.71], [-16.508, 9.829, 17.355], [-13.859, 8.309, 19.894], [-11.266, 8.282, 19.836], [-16.457, 8.327, 19.858], [-12.565, 6.075, 19.878], [-10.012, 6.056, 19.846], [-15.154, 6.062, 19.91], [-15.133, 10.518, 19.779], [-12.578, 10.53, 19.856], [-17.72, 10.531, 19.896], [-15.153, 9.044, 22.084], [-12.572, 9.044, 22.084], [-9.991, 9.044, 22.084], [-13.862, 6.809, 22.084], [-11.282, 6.809, 22.084], [-8.701, 6.809, 22.084], [-12.572, 4.574, 22.084], [-9.991, 4.574, 22.084], [-7.411, 4.574, 22.084], [-12.572, 7.554, 24.271], [-9.991, 7.554, 24.271], [-15.153, 7.554, 24.271], [-11.282, 5.319, 24.271], [-8.701, 5.319, 24.271], [-13.862, 5.319, 24.271], [-13.862, 9.789, 24.271], [-11.282, 9.789, 24.271], [-16.443, 9.789, 24.271]]}, "structure_relaxed_by_DFT": {"cell_angstrom": [[-3.871, 6.705, 0.0], [-7.742, 0.0, 0.0], [0.0, 0.0, 29.771]], "elements": ["N", "N", "N", "Si", "Si", "Si", "N", "N", "Si", "Si", "Si", "N", "N", "N", "N", "N", "N", "Si", "Si", "Si", "N", "N", "Si", "Si", "Si", "N", "N", "N", "N", "N", "N", "Si", "Si", "Si", "N", "N", "Si", "Si", "Si", "N", "N", "N", "N", "N", "N", "Si", "Si", "Si", "N", "N", "Si", "Si", "Si", "N", "N", "N", "Rh", "Rh", "Rh", "Rh", "Rh", "Rh", "Rh", "Rh", "Rh", "Rh", "Rh", "Rh", "Rh", "Rh", "Rh", "Rh", "Rh", "Rh", "Rh", "Rh", "Rh", "Rh", "Rh", "Rh", "Rh", "Rh", "Rh", "Rh", "Rh", "Rh", "Rh", "Rh", "Rh", "Rh", "Rh", "Rh"], "positions_angstrom": [[-5.569, 2.568, 6.002], [-2.764, 0.285, 5.84], [-2.72, 3.748, 5.825], [-1.308, 0.948, 6.092], [-4.232, 3.606, 6.315], [-6.131, 0.968, 6.135], [-7.563, 0.58, 5.5], [-7.802, 4.51, 6.773], [-9.345, 3.77, 7.065], [-7.491, 6.225, 7.026], [-6.5, 3.534, 7.199], [-5.12, 4.563, 7.389], [-8.894, 2.123, 7.353], [-5.298, 0.027, 7.271], [-6.613, 2.628, 8.675], [-9.908, 4.387, 8.635], [-6.737, 6.373, 8.647], [-8.056, 1.694, 8.775], [-9.969, 6.11, 8.722], [-5.188, 5.599, 8.76], [-11.6, 6.704, 8.706], [-3.873, 2.236, 9.574], [-3.649, 0.549, 9.915], [-2.522, 3.27, 9.915], [-5.442, 2.886, 9.915], [-1.242, 2.114, 10.137], [-5.29, 0.019, 10.137], [-5.081, 4.572, 10.137], [-6.066, 2.317, 11.447], [-2.842, 0.305, 11.455], [-2.707, 4.098, 11.436], [-1.321, 1.126, 11.559], [-4.186, 4.999, 11.558], [-6.114, 0.585, 11.543], [-0.003, 0.0, 11.535], [-7.732, 4.476, 12.457], [-9.318, 3.844, 12.725], [-7.498, 6.165, 12.758], [-6.398, 3.417, 12.754], [-5.089, 4.539, 12.957], [-8.992, 2.154, 12.937], [-9.129, 6.727, 12.915], [-6.658, 2.572, 14.278], [-9.951, 4.504, 14.209], [-6.635, 6.34, 14.288], [-8.134, 1.676, 14.353], [-9.996, 6.219, 14.314], [-5.114, 5.538, 14.369], [-3.891, 6.717, 14.251], [-3.844, 2.232, 14.63], [-2.992, 0.925, 15.427], [-3.198, 3.673, 15.335], [-5.409, 2.031, 15.352], [-1.423, 1.743, 15.751], [-5.439, 0.323, 15.636], [-4.596, 4.647, 15.793], [-12.574, 7.551, 17.565], [-10.007, 7.51, 17.535], [-15.155, 7.541, 17.664], [-11.304, 5.311, 17.562], [-8.706, 5.307, 17.631], [-13.911, 5.326, 17.649], [-13.814, 9.755, 17.289], [-11.277, 9.799, 17.681], [-16.501, 9.803, 17.369], [-13.874, 8.302, 19.848], [-11.281, 8.292, 19.811], [-16.459, 8.333, 19.8], [-12.579, 6.068, 19.821], [-10.012, 6.058, 19.806], [-15.158, 6.06, 19.849], [-15.144, 10.522, 19.766], [-12.585, 10.535, 19.81], [-17.744, 10.535, 19.859], [-15.161, 9.044, 22.04], [-12.58, 9.044, 22.04], [-10.0, 9.044, 22.04], [-13.871, 6.809, 22.04], [-11.29, 6.809, 22.04], [-8.71, 6.809, 22.04], [-12.58, 4.574, 22.04], [-10.0, 4.574, 22.04], [-7.419, 4.574, 22.04], [-12.58, 7.554, 24.228], [-10.0, 7.554, 24.228], [-15.161, 7.554, 24.228], [-11.29, 5.319, 24.228], [-8.71, 5.319, 24.228], [-13.871, 5.319, 24.228], [-13.871, 9.789, 24.228], [-11.29, 9.789, 24.228], [-16.452, 9.789, 24.228]]}, "notes_on_the_results": {"warnings": ["The ceramic's highest atom, from which the height is taken, is one N that stands 0.22 Å higher than the top of the bare face. It needn't have risen alone."]}, "run_times": ["search of a film's placings with PET-MAD (92 atoms): 90 s on 16 vCPUs (AMD EPYC).", "r²SCAN+rVV10 relaxation of a slab, 5 runs (36 to 92 atoms): 36 to 400 s each on 16 vCPUs (AMD EPYC).", "r²SCAN+rVV10 levels of a slab (92 atoms): 56 s on 16 vCPUs (AMD EPYC)."]}